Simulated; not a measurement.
{"formula": "TcI3Cl", "space_group": "C2/m", "property": "magnetic ground state among collinear orders", "method": {"name": "r²SCAN+rVV10", "program": "dft", "known_error": "On insulators without a U in our tests, it told rightly whether a magnet has a net moment or is an antiferromagnet in 124 of 135, missed measured ordered moments by 0.4 μB on average, and gave an order to 9 of 22 that really have none. Its competing phases and elements may have used any of our builds. Put on one zero, their energies agreed within 0.13 meV per atom in nine of ten, but about one magnetic run in fifty ended in another state."}, "notes": ["The moments are spins alone, and a site's is that within a sphere whose radius is about 0.4 of its atom's shortest bond. That holds only a third to three quarters of a 4d or 5d ion's spin.", "A label such as I3 counts that element's sites, in the structure's order.", "The values with spin–orbit coupling rest on a further run, with no atom moved and the spins started along c. All the others leave it out.", "Without a U, the gap in r²SCAN+rVV10 of a compound with moments on an open d shell can be several times too narrow.", "With spin–orbit coupling a gap in r²SCAN+rVV10 is usually too narrow, so it needn't be nearer the real one than the gap without."], "caution": "Some of these results are doubtful; see the notes after them.", "structure": {"cell": {"a": 8.5, "b": 9.928, "c": 7.684, "beta": 91.99}, "sites": [["Tc", "4i", 0.0028, 0, 0.2394], ["I", "4g", 0, 0.2054, 0], ["I", "4h", 0, 0.1915, 0.5], ["I", "4i", 0.3171, 0, 0.2568], ["Cl", "4i", 0.2713, 0, 0.7679]], "relaxed_in": "r²SCAN+rVV10", "starting_structure": "a calculated one from the Alexandria database"}, "values": {"magnetic_order": "antiferromagnetic", "kind_of_order_is_decided_in_this_method": true, "net_moment_μB_per_formula_unit": 0.0, "site_moments_μB": {"Tc": [1.89, -1.89], "I3": [0.07, -0.07], "Cl": [0.1, -0.1]}, "with_spin_orbit": {"sizes_of_spin_moments_μB": {"Tc": 1.87}}, "without_it_on_the_same_k_points": {"sizes_of_spin_moments_μB": {"Tc": 1.89}}, "list_of_orders": [{"order": "the ground state's order (spins opposed in half of the Tc–Tc pairs at 3.92 Å and all at 6.51 Å)", "energy_meV_per_magnetic_atom": -21}, {"order": "spins opposed in none of the Tc–Tc pairs at 3.92 Å and all at 6.51 Å", "energy_meV_per_magnetic_atom": -17.3}, {"order": "spins opposed in half of the Tc–Tc pairs at 3.92 Å and half at 6.51 Å", "energy_meV_per_magnetic_atom": -16.8}, {"order": "spins opposed in none of the Tc–Tc pairs at 3.92 Å and half at 6.51 Å", "energy_meV_per_magnetic_atom": -10.9}, {"order": "parallel spins", "energy_meV_per_magnetic_atom": 0}, {"order": "spins opposed in all of the Tc–Tc pairs at 3.92 Å and all at 6.51 Å", "energy_meV_per_magnetic_atom": 9.6}]}, "ground_state": {"method": "r²SCAN+rVV10", "program": "dft", "energy_above_hull_meV_per_atom": 37}, "notes_on_the_results": {"notes": ["By their coarse meshes of k-points, the list's energies can be several meV off.", "The crystal's relaxation began in space group Cmcm with 10 atoms in the primitive cell, and didn't keep that symmetry.", "Spins are opposed in all of the Tc–Tc pairs at 3.68 Å and in none at 4.01 Å.", "This is the lowest state found from 15 collinear starts. The list's distances and energies, per Tc, are from rougher runs with fewer k-points, on the structure relaxed from parallel spins. With the two compared states relaxed and with the full k-points, this state lies 32 meV per Tc below parallel spins. The list leaves out further states, from −9.3 up. In the list, the states at −17.3, −10.9 and 0 are metals.", "The ground state's band edges weren't searched for again with spin–orbit coupling, so its gap with that may be too wide."]}}